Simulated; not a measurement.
{"formula": "CrMnP", "space_group": "P-62m", "property": "magnetocrystalline anisotropy and orbital moments", "method": {"name": "r²SCAN with spin–orbit coupling, in the projected form, by second variation, summed by tetrahedra, without the spins' canting", "program": "dft", "known_error": "On 20 ferromagnetic metals in our tests, given their measured structures and orders, it had the measured easy direction for 16 and the anisotropy constant within a factor of two for 10, but another order can reverse its sign. r²SCAN has no unique form for spins that can tilt. On 60 random magnets with small cells, in the DFT code but with smearing, older PAW data and coarser k-meshes, the spin–orbit part in its multicollinear form, which we trust less, differed from the projected form's by a median of 21%, and had the other sign for 6."}, "notes": ["In the calculated order, spins are parallel out to 2.79 Å, and opposed in all of the Cr–Mn pairs at 2.83 Å and in none of the Cr–Cr pairs at 3.33 Å. The real crystal's pattern can be another.", "The anisotropy is for 0 K, and includes the dipolar energy. We haven't tested the orbital moments against measurements.", "An element's sites are numbered as they come in the structure.", "The remaining notes are on the crystal's structure and ground state.", "r²SCAN can give a metal moments that are too large, or that the real one lacks, and can choose the wrong order.", "r²SCAN's large moments on Cr or Mn made several metals' volumes over 5% too large in our tests."], "values": {"anisotropy_constant_MJ_per_m3": 0.28, "anisotropy_energy_meV_per_magnetic_atom": 0.036, "easy_axis": "c", "direction_is_clear_of_the_k_point_error": true, "orbital_moments_μB": {"spins along c": {"Cr": -0.013, "Mn": 0.014}, "spins along a": {"Cr": -0.014, "Mn": 0.012}}}, "structure": {"cell": {"a": 6.247, "c": 3.631}, "sites": [["Cr", "3f", 0.3936, 0, 0], ["Mn", "3g", 0.7419, 0, 0.5], ["P", "1a", 0, 0, 0], ["P", "2d", "1/3", "2/3", 0.5]], "relaxed_in": "r²SCAN", "starting_structure": "a calculated one from the Open Quantum Materials Database"}, "ground_state": {"method": "r²SCAN", "program": "dft", "energy_above_hull_meV_per_atom": null, "magnetic_order": "ferrimagnetic"}, "notes_on_the_results": {"notes": ["Spin–orbit coupling is added to the collinear state by second variation. In r²SCAN the spin moments within atomic spheres are Cr 3.15, Mn −3.19, P1 −0.05 μB. The magnetic atoms are taken to be those of Cr and Mn.", "The easy axis is c. Spins at right angles to it, along a, cost 0.0355 meV per magnetic atom more, so K = 0.278 MJ/m³, to within about 0.015 from the k-points and how they are summed.", "In meV per magnetic atom, the energy along a less that along c is made of +0.062 from spin–orbit coupling in second variation with smearing, +0.003 from removing the smearing and −0.030 from the dipolar fields between the atoms (without a sample's shape). Half the change in each element's spin–orbit energy is Cr +0.001, Mn +0.059, P +0.001. That splits what two elements cause together equally between them, and would add up to the first part if second order were exact.", "Orbital moments are means over a site's atoms, projected on orthogonalised (Löwdin) atomic orbitals, in second variation, and positive where parallel to the atom's spin.", "The dipolar part is summed over the spin density of the run without spin–orbit coupling. It leaves out each atom's field on itself, taking an atom to be all the points that lie nearest to it. With touching spheres as the atoms, it would be −0.029 meV per magnetic atom, in place of −0.030.", "In its projected form, r²SCAN sees the spin density only along the direction that is being tested, so a tilt of the spins away from that direction has no exchange field. Symmetry lets the spins cant when they lie along some of these directions. The projected form leaves out the energy of that canting, which can exceed the whole anisotropy, and reverse its sign.", "The finest k-mesh has 2,880 points. The directions' energies are summed on it by tetrahedra, which have no smearing but converge more slowly with the k-mesh. The density, the spin and orbital moments and the elements' shares have a Gaussian smearing of 0.1 eV. The PAW data and the cutoff, of 528 eV, are the defaults of the DFT code.", "The remaining notes are on the crystal's structure and ground state.", "The energy above the hull isn't given."]}, "run_times": {"this_property": ["r²SCAN single point (9 atoms, 360 k-points, spin-polarised): 31 s on 4 vCPUs (Intel Xeon).", "NumPy and SciPy, dipolar sum over the spin density: 6 s on 4 vCPUs (Intel Xeon).", "r²SCAN single point with force-theorem magnetic anisotropy, continued from the converged state (9 atoms, 360 k-points, 2,880-point k-mesh for the non-self-consistent bands, spin-polarised): 2.5 min on 4 vCPUs (Intel Xeon).", "Together these used 12 vCPU-minutes."]}}